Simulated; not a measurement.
{"formula": "YPd7Ga2", "space_group": "I4/mmm", "property": "electric field gradients and quadrupole couplings", "method": {"name": "r²SCAN", "program": "our DFT code", "known_error": "In our tests on 74 crystals, 83 quadrupole couplings of various elements lay typically 10% from the measured ones, and within 25% four times in five, though small ones can be far off."}, "notes": ["The gradients are for atoms at rest. Vzz is the tensor's principal value of largest size. A coupling is the size of eQVzz/h, for the isotope's tabulated quadrupole moment Q (Stone, IAEA, INDC(NDS)-0833, 2021). A site's number counts its element's sites in the structure's order."], "caution": "Some of these results are doubtful; see the notes after them.", "structure": {"cell": {"a": 4.089, "c": 19.907}, "sites": [["Y", "2a", 0, 0, 0], ["Pd", "2b", 0, 0, 0.5], ["Pd", "4d", 0, 0.5, 0.25], ["Pd", "8g", 0, 0.5, 0.1035], ["Ga", "4e", 0, 0, 0.3234]], "relaxed_in": "r²SCAN", "starting_structure": "a calculated one from the Alexandria database"}, "values": {"sites": {"Y": {"Vzz_1e21_V_per_m2": -1.21, "asymmetry": 0.0}, "Pd1": {"Vzz_1e21_V_per_m2": -12.4, "asymmetry": 0.0, "isotope": "105Pd", "quadrupole_coupling_size_MHz": 197, "highest_NQR_line_MHz": 59.2}, "Pd2": {"Vzz_1e21_V_per_m2": 0.57, "asymmetry": 0.0, "isotope": "105Pd", "quadrupole_coupling_size_MHz": 9.09, "highest_NQR_line_MHz": 2.73}, "Pd3": {"Vzz_1e21_V_per_m2": -4.84, "asymmetry": 0.15, "isotope": "105Pd", "quadrupole_coupling_size_MHz": 77.2, "highest_NQR_line_MHz": 23.1}, "Ga": {"Vzz_1e21_V_per_m2": -0.7, "asymmetry": 0.0, "Vzz_axis": "along c", "isotope": "69Ga", "quadrupole_coupling_size_MHz": 2.91, "highest_NQR_line_MHz": 1.45}}}, "ground_state": {"method": "r²SCAN", "program": "our DFT code", "energy_above_hull_meV_per_atom": 54, "magnetic_order": "none"}, "notes_on_the_results": {"notes": ["By Löwdin's projections, Ga's p orbital along the axis of Vzz holds 0.77 electrons, and the two across it 0.72 each on average. These counts move charge from anions to cations, so they compare only between sites with like neighbours, and to about 0.03 electron. In our tests an imbalance of under 0.2 electron followed the gradient poorly.", "The gradient at Pd1, Pd2 and Pd3 is what is left of large parts that cancel. In our repeats of gradients over 0.3 × 10²¹ V/m² that passed our other checks, our DFT code's and VASP's sizes differed by over a quarter at 3 of 36 sites of Pd and 12 of 55 of Pt.", "At Y, Pd1, Pd2 and Pd3, a coarser mesh of k-points may change the gradient by up to a quarter, or by 0.04 × 10²¹ V/m² where it is small."]}, "run_times": {"this_property": ["Our DFT code, r²SCAN single point with electric field gradients (10 atoms, 2,352 k-points): 24 s on 16 vCPUs (Intel Xeon).", "Our DFT code, r²SCAN single point with electric field gradients (10 atoms, 1,152 k-points): 49 s on 4 vCPUs (Intel Xeon).", "Our DFT code, r²SCAN single point (10 atoms, 576 k-points): 48 s on 4 vCPUs (Intel Xeon).", "Together these used 13 vCPU-minutes."]}}